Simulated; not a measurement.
{"formula": "BaO2", "space_group": "I4/mmm", "property": "relaxed structure and ground state", "method": {"name": "r²SCAN", "program": "dft", "in_general": "The crystal is relaxed with density functional theory in a plane-wave PAW code, using r²SCAN, a meta-GGA functional, with spin. DFT starts from a learned potential's guess (PET-MAD or PET-OMat) where that lies near the starting structure, and from the starting structure too where the guess goes far. A few collinear magnetic orders are tried wherever a moment survives, and the relaxation keeps the starting symmetry unless such an order lowers it. All this is at 0 K, for perfectly ordered crystals, without zero-point energy, spin–orbit coupling, a Hubbard U or long-range dispersion forces."}, "values": {"volume_Å3_per_atom": 16.59, "density_g_per_cm3": 5.65, "formation_energy_eV_per_atom": -2.087, "cohesive_energy_eV_per_atom": 4.66, "band_gap_eV": 2.69, "least_direct_gap_eV": 2.69, "magnetic_order": "none"}, "structure": {"cell": {"a": 3.81, "c": 6.858}, "sites": [["Ba", "2a", 0, 0, 0], ["O", "4e", 0, 0, 0.3921]], "relaxed_in": "r²SCAN", "starting_structure": "a measured one from the Crystallography Open Database", "before_relaxation": {"space_group": "I4/mmm", "cell": {"a": 3.811, "c": 6.822}, "sites": [["Ba", "2a", 0, 0, 0], ["O", "4e", 0, 0, 0.391]]}}, "measured": ["Measured at an unlisted temperature: a = 3.811 Å and c = 6.822 Å (Wong-Ng and Roth, Physica C Superconductivity, 1994; COD 9013413). The relaxed volume is 0.5% larger. In the measured cell, the relaxed fractional coordinates put every atom within 0.01 Å of its measured place."], "notes_on_the_results": {"notes": ["Relaxed BaO₂: space group I4/mmm, 3 atoms in the primitive cell, 16.59 Å³ per atom, 5.65 g/cm³", "Neighbours: Ba has 10 O (2 at 2.69 and 8 at 2.79 Å). O has 1 O at 1.48 Å and 5 Ba (1 at 2.69 and 4 at 2.79 Å). The shortest Ba–Ba distance is 3.81 Å.", "Formation energy: −2.087 eV per atom, from bcc Ba (space group Im-3m) and O₂ molecules.", "Magnetism: no moments survive from a start with parallel spins.", "Band gap (r²SCAN): 2.69 eV, direct, at the zone-boundary point k = (0, 0, 1). Here k is in the reciprocal axes of the conventional cell."]}, "run_times": {"this_calculation": ["The learned potential PET-MAD, first guess at the structure, which DFT may not use (3 atoms): 10 s on 4 vCPUs (AMD EPYC).", "r²SCAN single point, 2 runs (3 atoms): 5 s (800 k-points) and 6 s (200 k-points, spin-polarised) on 4 vCPUs (Intel Xeon).", "r²SCAN relaxation (3 atoms, 200 k-points, 7 steps): 12 s on 4 vCPUs (Intel Xeon).", "r²SCAN single point with band energies, 2 runs (3 atoms, 200 k-points): 3 s (bands at 3 k-points) and 7 s (bands at 105 k-points) on 4 vCPUs (Intel Xeon).", "Together these used 2.9 vCPU-minutes."]}}